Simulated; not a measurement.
{"subject": "a clean grain boundary", "material": "Ta (bcc)", "boundary": "Σ29 (520)[001] symmetric tilt boundary", "method": "Plane-wave PAW DFT in our DFT code, at 0 K, without vibrations or spin–orbit coupling. The cell is a periodic bicrystal of 90 atoms, with two equivalent boundaries about 14 Å apart. r²SCAN relaxed its atoms (to 0.01 eV/Å, from a shaken start in place of the program's test for saddles) and its third vector, with the other two held at r²SCAN's bulk lattice. The boundary's energy is the bicrystal's excess over the perfect crystal, on the same k-points in the plane. The work of separation is the energy to part one boundary into two faces in the same repeat, so it has no plastic work and no larger reconstruction. The faces are as the cut leaves them, and may keep part of the boundary. r²SCAN relaxed the faces on a coarser mesh, and their energy is on the bicrystal's. The values in PBEsol and RPBE are single points on r²SCAN's structures, scaled evenly to each method's own bulk volume. The bicrystal's mesh has 56 k-points, a Gaussian smearing of 0.15 eV is extrapolated to none, and the smooth cutoff's middle is 450 eV in r²SCAN, 450 eV in PBEsol and 450 eV in RPBE. The search for lower electronic states was on for these energies.", "search": "Potentials only proposed the structures. 4,520 trials, many with annealing, varied the grains' slide and the boundary's number of atoms, in repeats of up to 2 coincidence cells. Most ran on the learned potential NEP89, and the learned potential PET-MAD ranked the best. The first two searches, which were independent, ended on the same energy. r²SCAN relaxed 5 candidates, and this is the lowest that ended soundly, or the simplest within 0.003 J/m² plus 0.7% of it. The cut is the weakest that the potential found among 61 flat and wavy ones, with the two weakest compared in r²SCAN.", "lab_check": "This sort missed its lab check, of clean boundaries in metals. The median of three of our higher-energy boundaries stood for a polycrystal. The energies were measured hot, and ours are at 0 K. Works of separation are unchecked.", "our_tests": "These are of samples from all our crystals. Of 62 boundaries searched again, about three times as long and from other seeds, 4 fell by 3 to 5% in energy and no other by over 1%. In 30, grains 1.7 times as thick changed the energy by 1.3% on average (at most 6.5%), and the excess volume by 0.03 Å (10% of its mean). Relaxing 13 again, with no symmetry and the program's own tolerances and test for saddles, left 12 within 0.5%, while one grain of the other transformed. On six, VASP's r²SCAN was within 3% of our DFT code's in the work of separation, and in the energy within 4%, or 0.003 J/m² for a twin of 0.02.", "doubts": ["Some of these results are doubtful; see the notes after them."], "geometry": {"relation": "The upper grain is the lower one turned by 180° about the boundary's normal.", "disorientation_deg": 43.6, "lower_grain's_directions": {"x": "[001]", "y": "[2-50]"}, "r²SCAN_lattice_constants_A": [3.305, 3.305, 3.305], "in_series": ["symmetric tilt about [001], at 43.6° (the tilt angle, which is 0° on (100))"]}, "boundary_energy_J_m2": {"r²SCAN": 1.644, "PBEsol": 1.648, "RPBE": 1.507}, "work_of_separation_J_m2": {"r²SCAN": 3.85, "PBEsol": 4.01, "RPBE": 3.28}, "agreement": "The methods agree on the sign of the boundary's energy, and span 9% of r²SCAN's value. The methods agree on the sign of the work of separation, and span 19% of r²SCAN's value.", "r²SCAN_plain_faces": {"about": "r²SCAN relaxed the perfect crystal's slab, 14 Å thick or more and in its smallest repeat, at the flat cut on this plane that the potential found weakest. Where the grains' planes differ, it's the mean of their two slabs. The work to those faces is the work of that cleaving less the boundary's energy.", "work_of_cleaving_the_perfect_crystal_J_m2": 5.5, "work_of_separation_to_those_faces_J_m2": 3.85}, "r²SCAN_form": {"about": "A bond joins atoms within 3.99 Å. An atom is disturbed if its nearest shells, of twelve or more atoms, lie, as a root mean square, over a tenth of the shortest bond from their places in either grain. A hole's radius is the distance from its middle to the nearest nucleus. Counts are for one boundary.", "excess_volume_A3_per_A2": 0.24, "repeat_in_coincidence_cells": 1, "repeat's_area_A2": 58.8, "the_boundary's_plane_is": "no mirror or glide plane", "disturbed_atoms_per_nm2": 28.9, "net_bonds_missing_per_nm2": 13.6, "bonds_cut_in_separation_per_nm2": 44.2, "shortest_distances_A": {"bicrystal": {"Ta–Ta": 2.59}, "bulk": {"Ta–Ta": 2.86}}, "roomiest_hole's_radius_A": {"bicrystal": 2.3, "bulk": 1.85}}, "r²SCAN_sites": {"about": "The 12 most disturbed of the boundary's unlike sites, and then the bulk's.", "columns": ["element", "height_over_the_boundary_A", "in_each_repeat", "bonds", "shortest_bond_A", "mean_bond_A", "voronoi_volume_A3", "bader_charge_e"], "rows": [["Ta", -0.29, 1, 12, 2.72, 3.0, 18.1, -0.32], ["Ta", -0.43, 1, 14, 2.83, 3.15, 19.9, 0.03], ["Ta", -0.43, 1, 14, 2.82, 3.13, 19.6, 0.05], ["Ta", 1.07, 1, 12, 2.73, 3.04, 18.8, -0.29], ["Ta", 0.99, 1, 12, 2.66, 3.0, 18.1, -0.3], ["Ta", 0.96, 1, 12, 2.59, 2.98, 17.5, -0.31], ["Ta", -0.63, 1, 15, 2.87, 3.19, 20.0, 0.18], ["Ta", -1.6, 1, 12, 2.66, 3.04, 19.8, 0.07], ["Ta", -1.57, 1, 12, 2.73, 3.06, 20.2, 0.07], ["Ta", 1.6, 1, 14, 2.78, 3.12, 18.4, 0.03], ["Ta", -1.55, 1, 14, 2.59, 3.14, 19.2, 0.08], ["Ta", 1.76, 1, 13, 2.87, 3.08, 19.7, 0.1], ["Ta", "bulk", null, 14, 2.86, 3.05, 18.0, 0.0]]}, "r²SCAN_structure": {"about": "The relaxed bicrystal, in Cartesian Å. One boundary lies at z = 14.05, and the other at about 0.", "cell": [[3.305, 0.0, 0.0], [0.0, 17.797, 0.0], [0.0, 0.0, 28.096]], "atoms": ["Ta 1.65 6.06 0.96", "Ta 0.00 0.91 0.99", "Ta 1.65 13.43 1.07", "Ta 0.00 8.26 1.60", "Ta 0.00 15.66 1.76", "Ta 1.65 3.07 1.78", "Ta 1.65 10.56 2.23", "Ta 0.00 5.12 2.91", "Ta 1.65 17.74 2.95", "Ta 0.00 12.65 3.16", "Ta 1.65 7.39 3.75", "Ta 0.00 2.11 3.94", "Ta 1.65 14.77 4.01", "Ta 0.00 9.58 4.48", "Ta 1.65 4.24 4.99", "Ta 0.00 16.88 5.07", "Ta 1.65 11.71 5.30", "Ta 0.00 6.43 5.88", "Ta 1.65 1.21 6.09", "Ta 0.00 13.87 6.22", "Ta 1.65 8.60 6.64", "Ta 0.00 3.34 7.11", "Ta 1.65 15.99 7.21", "Ta 0.00 10.78 7.45", "Ta 1.65 5.48 8.04", "Ta 0.00 0.33 8.25", "Ta 1.65 12.95 8.35", "Ta 0.00 7.64 8.81", "Ta 1.65 2.48 9.28", "Ta 0.00 15.11 9.34", "Ta 1.65 9.85 9.59", "Ta 0.00 4.59 10.26", "Ta 1.65 17.23 10.38", "Ta 0.00 12.04 10.45", "Ta 1.65 6.71 11.06", "Ta 0.00 1.53 11.39", "Ta 1.65 14.15 11.41", "Ta 0.00 8.93 11.67", "Ta 0.00 16.28 12.45", "Ta 1.65 3.67 12.47", "Ta 1.65 11.11 12.49", "Ta 0.00 6.00 13.42", "Ta 1.65 0.90 13.61", "Ta 0.00 13.55 13.62", "Ta 1.65 8.36 13.75", "Ta 1.65 11.74 15.01", "Ta 0.00 16.89 15.04", "Ta 1.65 4.37 15.11", "Ta 0.00 9.53 15.65", "Ta 0.00 2.14 15.81", "Ta 1.65 14.73 15.83", "Ta 1.65 7.23 16.28", "Ta 0.00 12.68 16.96", "Ta 1.65 0.06 17.00", "Ta 0.00 5.15 17.21", "Ta 1.65 10.41 17.80", "Ta 0.00 15.69 17.99", "Ta 1.65 3.03 18.06", "Ta 0.00 8.22 18.53", "Ta 1.65 13.56 19.04", "Ta 0.00 0.92 19.12", "Ta 1.65 6.09 19.35", "Ta 0.00 11.37 19.92", "Ta 1.65 16.58 20.14", "Ta 0.00 3.93 20.27", "Ta 1.65 9.19 20.69", "Ta 0.00 14.46 21.16", "Ta 1.65 1.80 21.25", "Ta 0.00 7.02 21.50", "Ta 1.65 12.32 22.09", "Ta 0.00 17.46 22.30", "Ta 1.65 4.85 22.40", "Ta 0.00 10.16 22.86", "Ta 1.65 15.32 23.33", "Ta 0.00 2.68 23.39", "Ta 1.65 7.94 23.63", "Ta 0.00 13.21 24.31", "Ta 1.65 0.57 24.43", "Ta 0.00 5.76 24.50", "Ta 1.65 11.09 25.11", "Ta 0.00 16.27 25.44", "Ta 1.65 3.65 25.46", "Ta 0.00 8.87 25.71", "Ta 0.00 1.52 26.50", "Ta 1.65 14.13 26.52", "Ta 1.65 6.69 26.54", "Ta 0.00 11.80 27.47", "Ta 1.65 16.90 27.66", "Ta 0.00 4.25 27.67", "Ta 1.65 9.44 27.80"]}, "notes_on_the_results": {"doubts": ["With all its atoms free, the cleaved cell's thin grains or its second boundary changed, and r²SCAN's work of separation was 3.85 J/m². So the half of it around that boundary was held, which can leave the work a few per cent high.", "On the final mesh the cleaved cell has a force of 0.2 eV/Å left, counting its held atoms."]}, "run_times": ["search for the boundary's low forms, on the learned potential NEP89 (in LAMMPS) and the learned potential PET-MAD, 2 runs: 954 to 1,003 s each on 16 vCPUs (AMD EPYC, Intel Xeon).", "r²SCAN relaxation of the bulk, in our DFT code (1 atoms): 16 s on 16 vCPUs (AMD EPYC).", "r²SCAN relaxation of one form of the boundary, with single points of it and of the perfect crystal, in our DFT code, 5 runs (90 to 98 atoms): 691 to 3,451 s each on 16 vCPUs (AMD EPYC, Intel Xeon).", "r²SCAN single points of the bicrystal and the perfect crystal, in our DFT code (90 atoms): 115 s on one H100.", "search for the weakest cut, on the learned potential PET-MAD, 2 runs (90 atoms): 91 to 98 s each on 16 vCPUs (AMD EPYC).", "r²SCAN relaxation and single point of the cleaved cell, in our DFT code, 5 runs (46 to 90 atoms): 49 to 81 s each on one H100.", "PBEsol relaxation of the bulk, in our DFT code (1 atoms): 15 s on 16 vCPUs (AMD EPYC).", "PBEsol single points of the bicrystal and the perfect crystal, in our DFT code (90 atoms): 58 s on one H100.", "PBEsol single point of the cleaved cell, in our DFT code (90 atoms): 38 s on one H100.", "RPBE relaxation of the bulk, in our DFT code (1 atoms): 19 s on 16 vCPUs (AMD EPYC).", "RPBE single points of the bicrystal and the perfect crystal, in our DFT code (90 atoms): 54 s on one H100.", "RPBE single point of the cleaved cell, in our DFT code (90 atoms): 45 s on one H100.", "search for the perfect crystal's weakest flat cut, on the learned potential PET-MAD (46 atoms): 27 s on 8 vCPUs (AMD EPYC)."]}